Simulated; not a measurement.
{"material": "amorphous B₀.₆P₀.₄O₁.₉ on monolayer WSe₂", "family": "amorphous insulators on monolayer channels", "design": {"channel": "WSe2", "host": "B", "guest": "P", "share": 0.4, "nitrogen": 0}, "what": "one periodic stack of amorphous B₀.₆P₀.₄O₁.₉ and monolayer WSe₂, with two interfaces", "formula": "W12B30H8O99P20Se24", "method": "A stack is periodic, with one perfect trigonal prismatic sheet of 12 formula units between the two faces of a film of the insulator. The film was melted and quenched alone by the learned potential PET-MAD, with every mass set to 25 u, and four hydrogens on each face, which extra anions balance (two H₂O in an oxide). Restraints kept it within 21 Å, the anions apart, and each hydrogen on an anion near its face. That potential, with D3's dispersion, laid the sheet on the film and set the stack's height. Then r²SCAN+rVV10 relaxed its atoms for up to about eight steps at Γ, and r²SCAN at one other k-point lined up the sheet and the film's middle by the potentials at their atoms. The insulator's edges are medians over 6 cells of the glass alone, which PET-MAD quenched and r²SCAN relaxed. They are from PBE0 with 1/ε∞ of exact exchange, in one snapshot of PET-MAD's zero-point and 300 K vibrations. The sheet is cut from the 2H crystal, as r²SCAN+rVV10 relaxes that. Its edges are the free sheet's in HSE06, each moved as spin–orbit coupling moves r²SCAN's. The code is our DFT code, but for the crystal, the spin–orbit shifts and the glass's ε∞, which are VASP's.", "check_against_measurements": {"summary": "This method failed its check, against 20 barriers for holes by photoemission on MoS₂ and WS₂ of one or more layers. A change of insulator was 1.31 eV off (root mean square), where 0.5 was allowed and predicting no change gives 1.28. The values were 1.0 eV off, and the worst, one each of TiO₂ and ZnO, 2.5 eV. Three changes of channel on silica were 0.95 eV off, against 0.57. Six conduction edges by internal photoemission were from 0.4 eV too low to 1.4 eV too high. These figures are from before hydrogen was tethered to the anions in the melt. The channel's gap, which the barrier for electrons subtracts, is unchecked, as are the density, the permittivity and the bonds.", "properties": {}}, "caveats": ["The barriers rest on the dipoles of the film's faces, which the potential and the assumed amount of hydrogen set, and the standard errors leave that out. The potential feels no long-range field, and nothing keeps a film unpolarised. So a stack's barriers are for the film's middle, between faces whose own can differ by 2 eV. An insulator that is grown on a sheet may meet it quite differently, and its screening of the sheet's gap isn't included.", "A stack has a gap if r²SCAN gives it over 0.3 eV at its one k-point. The others are averaged in, and the mean is unsound if they are the majority.", "By our own rule, a cell is partly crystallised if its cations' strongest Bragg peak is over half a perfect crystal's. Glassy ones have 0.15 to 0.4 of it, and some lie between.", "The hybrid's gaps of these glasses can miss those of real films by about 2 eV either way. Silica's is 9.9 eV against a measured 8.9 (Afanas'ev and Stesmans, 2000).", "The quick quench leaves defects in some films, such as molecules of water, or silicon with under four anions."], "this_stack": {"electron_barrier_ev": 2.982, "hole_barrier_ev": 5.129, "r2scan_gap_at_one_k_point_ev": 2.318}, "mean_of_all_stacks": {"electron_barrier_ev": 2.695, "hole_barrier_ev": 5.42, "percent_with_a_gap": 75.0}, "partly_crystallised": false, "strongest_bragg_peak_of_the_cations": 0.181, "closest_pair_across_without_hydrogen": {"atoms": "Se–O", "angstrom": 3.16}, "hydrogens_on_no_anion": 0, "oxygens_with_two_or_more_hydrogens": 0, "quench_ps": 15.0, "structure_from_learned_potential": {"lattice_angstrom": [[11.424, 0.0, 0.0], [-5.712, 9.894, 0.0], [0.0, 0.0, 27.995]], "sites_fractional": [["W", 0.1567, 0.6612, 0.0487], ["Se", 0.8246, 0.3292, 0.9888], ["Se", 0.8241, 0.3284, 0.1071], ["W", 0.3246, 0.9963, 0.0488], ["Se", 0.9909, 0.6628, 0.9891], ["Se", 0.9905, 0.6618, 0.1081], ["W", 0.1581, 0.1624, 0.0488], ["Se", 0.8236, 0.8281, 0.9895], ["Se", 0.8239, 0.8292, 0.1083], ["W", 0.3242, 0.495, 0.0488], ["Se", 0.9912, 0.1613, 0.989], ["Se", 0.9909, 0.1622, 0.1075], ["W", 0.4918, 0.8289, 0.0484], ["Se", 0.158, 0.495, 0.9894], ["Se", 0.1575, 0.4951, 0.108], ["W", 0.4908, 0.3293, 0.0486], ["Se", 0.1578, 0.9954, 0.9897], ["Se", 0.1574, 0.9954, 0.1082], ["W", 0.6577, 0.6622, 0.0488], ["Se", 0.3237, 0.3285, 0.9895], ["Se", 0.3243, 0.3291, 0.1082], ["W", 0.8237, 0.9949, 0.0485], ["Se", 0.4911, 0.6614, 0.9892], ["Se", 0.491, 0.6624, 0.1078], ["W", 0.6572, 0.162, 0.0481], ["Se", 0.3245, 0.8291, 0.9898], ["Se", 0.3244, 0.8286, 0.1078], ["W", 0.8242, 0.4958, 0.0484], ["Se", 0.4905, 0.1626, 0.989], ["Se", 0.4914, 0.1631, 0.1078], ["W", 0.9902, 0.8286, 0.0487], ["Se", 0.6578, 0.4959, 0.9892], ["Se", 0.6576, 0.4955, 0.1081], ["W", 0.9912, 0.3287, 0.0483], ["Se", 0.6578, 0.9952, 0.9888], ["Se", 0.6573, 0.9957, 0.1077], ["O", 0.1587, 0.6523, 0.8909], ["B", 0.9403, 0.9036, 0.408], ["B", 0.7345, 0.7148, 0.2571], ["P", 0.7758, 0.963, 0.8322], ["B", 0.2646, 0.5859, 0.4402], ["B", 0.5688, 0.8846, 0.8196], ["O", 0.1034, 0.5064, 0.825], ["B", 0.6829, 0.2816, 0.2245], ["O", 0.0046, 0.9095, 0.5453], ["P", 0.7237, 0.8732, 0.6421], ["O", 0.6007, 0.4706, 0.3201], ["O", 0.4103, 0.4502, 0.3688], ["O", 0.2688, 0.9979, 0.4632], ["P", 0.2886, 0.408, 0.69], ["O", 0.8707, 0.0986, 0.8485], ["O", 0.464, 0.9112, 0.6636], ["O", 0.0067, 0.3216, 0.2264], ["P", 0.9827, 0.8935, 0.847], ["O", 0.6351, 0.7263, 0.6514], ["O", 0.7748, 0.959, 0.6882], ["O", 0.0936, 0.7485, 0.6245], ["O", 0.5005, 0.657, 0.5238], ["O", 0.3856, 0.6749, 0.4583], ["O", 0.3037, 0.5678, 0.8683], ["B", 0.0727, 0.1315, 0.2805], ["P", 0.3382, 0.3423, 0.5029], ["B", 0.4719, 0.617, 0.6308], ["O", 0.2565, 0.929, 0.6705], ["O", 0.605, 0.7138, 0.4458], ["O", 0.9433, 0.3858, 0.7624], ["O", 0.2391, 0.4781, 0.4122], ["B", 0.9803, 0.6339, 0.6132], ["O", 0.4411, 0.2325, 0.6206], ["O", 0.9512, 0.4068, 0.4603], ["O", 0.6587, 0.4552, 0.6869], ["O", 0.662, 0.4113, 0.5843], ["O", 0.8386, 0.1718, 0.7236], ["P", 0.8314, 0.3028, 0.4295], ["O", 0.9734, 0.1547, 0.6626], ["O", 0.9578, 0.6178, 0.4525], ["P", 0.1374, 0.1244, 0.3683], ["B", 0.7395, 0.5459, 0.3106], ["B", 0.0269, 0.5487, 0.4537], ["O", 0.985, 0.5176, 0.6055], ["O", 0.6811, 0.6326, 0.5571], ["O", 0.2229, 0.8184, 0.8073], ["B", 0.7462, 0.4582, 0.8214], ["O", 0.7009, 0.2571, 0.3138], ["O", 0.2727, 0.1068, 0.7538], ["P", 0.8287, 0.374, 0.329], ["O", 0.182, 0.2656, 0.3832], ["O", 0.604, 0.6352, 0.242], ["O", 0.6579, 0.4331, 0.8568], ["P", 0.0025, 0.9672, 0.591], ["O", 0.8532, 0.9083, 0.6117], ["O", 0.8274, 0.5101, 0.3316], ["O", 0.2442, 0.7049, 0.6956], ["O", 0.5109, 0.2629, 0.7464], ["P", 0.9539, 0.1672, 0.2344], ["B", 0.4938, 0.3381, 0.2289], ["O", 0.7178, 0.4709, 0.7744], ["O", 0.2233, 0.0682, 0.3904], ["O", 0.0884, 0.9573, 0.6328], ["O", 0.7942, 0.6531, 0.2818], ["O", 0.7798, 0.6662, 0.4701], ["B", 0.5464, 0.3249, 0.6053], ["O", 0.9619, 0.1475, 0.2913], ["O", 0.4829, 0.4371, 0.5228], ["O", 0.8139, 0.848, 0.2487], ["O", 0.6338, 0.8772, 0.8618], ["B", 0.145, 0.8754, 0.6418], ["O", 0.3221, 0.1949, 0.5055], ["O", 0.1544, 0.118, 0.3122], ["O", 0.4954, 0.1844, 0.4606], ["O", 0.3816, 0.3273, 0.2292], ["O", 0.9882, 0.0239, 0.3794], ["O", 0.8612, 0.6358, 0.6071], ["O", 0.6773, 0.9399, 0.787], ["O", 0.0959, 0.0195, 0.8171], ["O", 0.6406, 0.6256, 0.8722], ["O", 0.9378, 0.3841, 0.6787], ["O", 0.8933, 0.3647, 0.3768], ["O", 0.16, 0.6137, 0.4475], ["O", 0.2199, 0.3175, 0.6408], ["O", 0.99, 0.9199, 0.898], ["P", 0.9868, 0.5019, 0.7962], ["B", 0.925, 0.3675, 0.2472], ["O", 0.3793, 0.5712, 0.2202], ["O", 0.9514, 0.407, 0.2938], ["O", 0.836, 0.5481, 0.525], ["O", 0.4543, 0.4099, 0.8895], ["B", 0.0887, 0.7756, 0.7904], ["P", 0.3271, 0.8513, 0.6933], ["O", 0.8254, 0.079, 0.2103], ["P", 0.7543, 0.5586, 0.5671], ["O", 0.6469, 0.9288, 0.6117], ["P", 0.5471, 0.4585, 0.3729], ["B", 0.345, 0.863, 0.7879], ["O", 0.6142, 0.3535, 0.2272], ["O", 0.0322, 0.0501, 0.7324], ["O", 0.3584, 0.3227, 0.7063], ["B", 0.8647, 0.098, 0.6948], ["O", 0.435, 0.9116, 0.5725], ["O", 0.7266, 0.2922, 0.7243], ["B", 0.3645, 0.1272, 0.4765], ["O", 0.033, 0.336, 0.603], ["B", 0.5231, 0.5662, 0.5495], ["O", 0.5245, 0.3206, 0.3928], ["O", 0.6163, 0.1484, 0.216], ["B", 0.2977, 0.3985, 0.4062], ["O", 0.7897, 0.1616, 0.4352], ["O", 0.3699, 0.3325, 0.7982], ["B", 0.7157, 0.6998, 0.4333], ["P", 0.376, 0.2652, 0.7549], ["O", 0.7165, 0.3421, 0.4335], ["O", 0.8692, 0.4688, 0.8327], ["O", 0.5474, 0.8035, 0.2256], ["O", 0.8416, 0.8702, 0.8234], ["P", 0.6595, 0.3787, 0.7283], ["P", 0.0729, 0.2371, 0.6241], ["B", 0.508, 0.6689, 0.2292], ["O", 0.061, 0.1291, 0.5872], ["P", 0.1135, 0.0104, 0.7605], ["P", 0.4814, 0.8611, 0.6111], ["O", 0.8219, 0.3627, 0.2227], ["O", 0.7842, 0.2667, 0.6065], ["O", 0.089, 0.8659, 0.752], ["P", 0.9156, 0.3683, 0.6245], ["O", 0.6603, 0.5743, 0.3985], ["B", 0.1733, 0.9806, 0.4316], ["O", 0.4261, 0.7095, 0.6164], ["B", 0.5811, 0.489, 0.8719], ["O", 0.4407, 0.8555, 0.8163], ["O", 0.1868, 0.3999, 0.7228], ["O", 0.4724, 0.5334, 0.5968], ["O", 0.0806, 0.1426, 0.2303], ["O", 0.2255, 0.347, 0.5256], ["B", 0.5012, 0.68, 0.476], ["B", 0.5776, 0.28, 0.4298], ["B", 0.1922, 0.5791, 0.862], ["O", 0.3528, 0.3676, 0.4473], ["O", 0.812, 0.8143, 0.4045], ["O", 0.9974, 0.7736, 0.8294], ["O", 0.3841, 0.9223, 0.7428], ["B", 0.8573, 0.6145, 0.4795], ["O", 0.0386, 0.8964, 0.435], ["O", 0.0261, 0.636, 0.7716], ["O", 0.4027, 0.545, 0.6745], ["B", 0.8616, 0.3072, 0.7214], ["H", 0.3663, 0.4805, 0.224], ["H", 0.7682, 0.89, 0.2333], ["H", 0.4749, 0.8191, 0.217], ["H", 0.6758, 0.1102, 0.2148], ["H", 0.4085, 0.3221, 0.8746], ["H", 0.2294, 0.7108, 0.9127], ["H", 0.5801, 0.6586, 0.8802], ["H", 0.3104, 0.5047, 0.8471]]}, "structure_after_r2scan": {"lattice_angstrom": [[11.424, 0.0, 0.0], [-5.712, 9.894, 0.0], [0.0, 0.0, 27.995]], "sites_fractional": [["W", 0.1274, 0.6395, 0.0498], ["Se", 0.795, 0.3071, 0.99], ["Se", 0.7946, 0.3062, 0.1089], ["W", 0.2947, 0.9742, 0.0499], ["Se", 0.9606, 0.6405, 0.9902], ["Se", 0.9614, 0.6403, 0.1096], ["W", 0.1286, 0.1403, 0.0496], ["Se", 0.7964, 0.8085, 0.9898], ["Se", 0.7946, 0.8073, 0.1093], ["W", 0.2949, 0.4736, 0.0491], ["Se", 0.962, 0.1404, 0.9898], ["Se", 0.9621, 0.1404, 0.109], ["W", 0.4626, 0.8071, 0.0491], ["Se", 0.1274, 0.4731, 0.9899], ["Se", 0.1287, 0.4734, 0.1093], ["W", 0.4613, 0.3073, 0.0494], ["Se", 0.1288, 0.9738, 0.9901], ["Se", 0.1284, 0.9742, 0.1097], ["W", 0.6292, 0.641, 0.0491], ["Se", 0.2945, 0.3064, 0.9896], ["Se", 0.295, 0.3078, 0.1091], ["W", 0.7949, 0.974, 0.0495], ["Se", 0.4624, 0.6405, 0.9892], ["Se", 0.4621, 0.64, 0.1083], ["W", 0.6277, 0.1398, 0.0494], ["Se", 0.2947, 0.8073, 0.9904], ["Se", 0.2956, 0.8066, 0.1091], ["W", 0.7949, 0.4737, 0.0498], ["Se", 0.4609, 0.1402, 0.9899], ["Se", 0.4615, 0.1412, 0.1093], ["W", 0.962, 0.8076, 0.0499], ["Se", 0.6288, 0.4733, 0.99], ["Se", 0.628, 0.4743, 0.1092], ["W", 0.9618, 0.3069, 0.0495], ["Se", 0.6289, 0.9742, 0.9895], ["Se", 0.6277, 0.9732, 0.1091], ["O", 0.1173, 0.6514, 0.8878], ["B", 0.9623, 0.9438, 0.4177], ["B", 0.7009, 0.6924, 0.2518], ["P", 0.7797, 0.9756, 0.8277], ["B", 0.2833, 0.6125, 0.4515], ["B", 0.5714, 0.8928, 0.8186], ["O", 0.1057, 0.5184, 0.8224], ["B", 0.6583, 0.2761, 0.2261], ["O", 0.9972, 0.8795, 0.5459], ["P", 0.7462, 0.8566, 0.6506], ["O", 0.5958, 0.4775, 0.3279], ["O", 0.4344, 0.4928, 0.3844], ["O", 0.2999, 0.0321, 0.4603], ["P", 0.2776, 0.3757, 0.6881], ["O", 0.8751, 0.1107, 0.844], ["O", 0.4893, 0.9006, 0.6649], ["O", 0.972, 0.3035, 0.2256], ["P", 0.9898, 0.9087, 0.836], ["O", 0.6743, 0.7169, 0.6666], ["O", 0.788, 0.9601, 0.6923], ["O", 0.1217, 0.7492, 0.6177], ["O", 0.5434, 0.6887, 0.5322], ["O", 0.4018, 0.6922, 0.473], ["O", 0.2805, 0.581, 0.8802], ["B", 0.0498, 0.1342, 0.2849], ["P", 0.3571, 0.3527, 0.5081], ["B", 0.4273, 0.581, 0.6242], ["O", 0.2852, 0.9269, 0.665], ["O", 0.616, 0.7311, 0.4502], ["O", 0.9619, 0.3995, 0.7558], ["O", 0.2515, 0.5013, 0.4246], ["B", 0.0076, 0.6318, 0.6093], ["O", 0.4736, 0.2261, 0.6276], ["O", 0.9801, 0.4407, 0.4613], ["O", 0.6655, 0.4133, 0.6698], ["O", 0.6676, 0.4039, 0.585], ["O", 0.8835, 0.1816, 0.7244], ["P", 0.8579, 0.3374, 0.4314], ["O", 0.9562, 0.1433, 0.6502], ["O", 0.9789, 0.6495, 0.4582], ["P", 0.1469, 0.1602, 0.3719], ["B", 0.7286, 0.5453, 0.3101], ["B", 0.0507, 0.5833, 0.4586], ["O", 0.0205, 0.5204, 0.6002], ["O", 0.6986, 0.6327, 0.5662], ["O", 0.227, 0.8289, 0.802], ["B", 0.753, 0.4763, 0.8046], ["O", 0.6982, 0.2613, 0.3253], ["O", 0.2812, 0.105, 0.7399], ["P", 0.8288, 0.3841, 0.3316], ["O", 0.2039, 0.3082, 0.3796], ["O", 0.5689, 0.6071, 0.24], ["O", 0.6601, 0.4726, 0.8331], ["P", 0.0124, 0.9496, 0.5904], ["O", 0.8811, 0.8981, 0.6214], ["O", 0.8246, 0.5188, 0.3299], ["O", 0.261, 0.7028, 0.6957], ["O", 0.5252, 0.2477, 0.7368], ["P", 0.9215, 0.1517, 0.2378], ["B", 0.4629, 0.32, 0.2337], ["O", 0.7328, 0.4703, 0.7544], ["O", 0.2396, 0.1084, 0.3917], ["O", 0.122, 0.9595, 0.6265], ["O", 0.7692, 0.6378, 0.2759], ["O", 0.786, 0.6764, 0.4742], ["B", 0.5857, 0.3317, 0.6255], ["O", 0.9368, 0.1461, 0.2954], ["O", 0.5064, 0.4662, 0.5166], ["O", 0.7762, 0.8253, 0.2425], ["O", 0.6424, 0.8838, 0.8585], ["B", 0.1751, 0.8756, 0.6355], ["O", 0.3588, 0.2148, 0.512], ["O", 0.1393, 0.1331, 0.3162], ["O", 0.5301, 0.2083, 0.4648], ["O", 0.3482, 0.3021, 0.2363], ["O", 0.0045, 0.0689, 0.3922], ["O", 0.8822, 0.6222, 0.6097], ["O", 0.6758, 0.9561, 0.7847], ["O", 0.0997, 0.0295, 0.8022], ["O", 0.6871, 0.6513, 0.8822], ["O", 0.9618, 0.3821, 0.6727], ["O", 0.9115, 0.3972, 0.3781], ["O", 0.1855, 0.6512, 0.4566], ["O", 0.2137, 0.2714, 0.643], ["O", 0.0077, 0.942, 0.8863], ["P", 0.996, 0.5129, 0.7897], ["B", 0.9009, 0.3595, 0.2473], ["O", 0.3411, 0.5386, 0.2212], ["O", 0.9397, 0.4055, 0.293], ["O", 0.8425, 0.5494, 0.5258], ["O", 0.4715, 0.4556, 0.875], ["B", 0.0953, 0.7845, 0.7822], ["P", 0.3485, 0.8485, 0.6914], ["O", 0.7906, 0.0596, 0.2163], ["P", 0.7654, 0.5491, 0.5713], ["O", 0.6657, 0.8977, 0.6143], ["P", 0.568, 0.4956, 0.3813], ["B", 0.3514, 0.8675, 0.7859], ["O", 0.5867, 0.3442, 0.2313], ["O", 0.0453, 0.0513, 0.7152], ["O", 0.3905, 0.3393, 0.703], ["B", 0.8859, 0.0958, 0.6933], ["O", 0.4743, 0.9174, 0.5737], ["O", 0.7454, 0.2761, 0.7163], ["B", 0.3981, 0.1526, 0.4789], ["O", 0.0628, 0.3356, 0.5979], ["B", 0.5509, 0.5805, 0.5518], ["O", 0.5484, 0.3678, 0.4084], ["O", 0.5928, 0.1424, 0.2197], ["B", 0.3074, 0.4206, 0.4146], ["O", 0.8144, 0.196, 0.4375], ["O", 0.388, 0.3114, 0.7938], ["B", 0.7344, 0.728, 0.4383], ["P", 0.3931, 0.2566, 0.7475], ["O", 0.7469, 0.3807, 0.4381], ["O", 0.8685, 0.4797, 0.8211], ["O", 0.5097, 0.7719, 0.2208], ["O", 0.8463, 0.8852, 0.8144], ["P", 0.6714, 0.3543, 0.7171], ["P", 0.0766, 0.2176, 0.6177], ["B", 0.4707, 0.6383, 0.2269], ["O", 0.064, 0.1098, 0.5813], ["P", 0.1211, 0.0126, 0.7472], ["P", 0.5079, 0.8547, 0.6119], ["O", 0.7962, 0.3604, 0.2262], ["O", 0.8139, 0.2754, 0.5983], ["O", 0.098, 0.8687, 0.7411], ["P", 0.9451, 0.3702, 0.6179], ["O", 0.6929, 0.624, 0.396], ["B", 0.1995, 0.0194, 0.432], ["O", 0.427, 0.6999, 0.6164], ["B", 0.6051, 0.5267, 0.8641], ["O", 0.4414, 0.8592, 0.8171], ["O", 0.1806, 0.3529, 0.7253], ["O", 0.4783, 0.5257, 0.5964], ["O", 0.0497, 0.1298, 0.2346], ["O", 0.2542, 0.3539, 0.5388], ["B", 0.5247, 0.7038, 0.4849], ["B", 0.6084, 0.3159, 0.4378], ["B", 0.1712, 0.5862, 0.865], ["O", 0.329, 0.3507, 0.4531], ["O", 0.8335, 0.856, 0.4175], ["O", 0.9986, 0.7856, 0.8178], ["O", 0.3992, 0.923, 0.7407], ["B", 0.8687, 0.6305, 0.4835], ["O", 0.0662, 0.9333, 0.4388], ["O", 0.0374, 0.6455, 0.7638], ["O", 0.3543, 0.5152, 0.6658], ["B", 0.8915, 0.3073, 0.7164], ["H", 0.3306, 0.4492, 0.2264], ["H", 0.7291, 0.866, 0.2272], ["H", 0.4368, 0.7861, 0.2114], ["H", 0.6499, 0.1017, 0.2173], ["H", 0.4253, 0.3748, 0.8556], ["H", 0.1683, 0.7004, 0.9157], ["H", 0.6383, 0.6834, 0.9012], ["H", 0.3068, 0.5252, 0.8627]]}, "definitions": "The barrier for holes is the channel's valence edge less the insulator's, and that for electrons is the insulator's conduction edge less the channel's. By our own rule, the glass's valence edge passes over one filled level for every 20 anions, which in oxides usually puts it 0.2 to 0.7 eV under the highest, and with nitrogen can put it further. Its conduction edge passes over up to as many empty levels that are spread over fewer than ten atoms.", "run_times": ["r²SCAN and HSE06 on the channel in our DFT code, 2 runs (3 to 12 atoms): 24 to 45 s each on 16 vCPUs (AMD EPYC, Intel Xeon).", "melt, quench and vibrations of the glass with PET-MAD, 6 runs (116 atoms): 2,556 to 2,947 s each on 4 vCPUs (AMD EPYC).", "r²SCAN relaxation of the glass in our DFT code, 6 runs (116 atoms): 564 to 1,702 s each on 16 vCPUs (AMD EPYC).", "levels of the glass in our DFT code, once with HSE06 and twice with dielectric-dependent PBE0, 6 runs (116 atoms): 204 to 500 s each on 16 vCPUs (AMD EPYC).", "melt and quench of the film with PET-MAD, 16 runs (157 atoms): 1,180 to 2,728 s each on 4 vCPUs (AMD EPYC, Intel Xeon).", "relaxation of the sheet on the film with PET-MAD and D3, 16 runs (193 atoms): 499 to 856 s each on 4 vCPUs (AMD EPYC).", "r²SCAN+rVV10 relaxation of the stack in our DFT code, 16 runs (193 atoms): 77 to 169 s each on 16 vCPUs (AMD EPYC, Intel Xeon)."]}